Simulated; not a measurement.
{"formula": "La2Hf2O7", "space_group": "Fd-3m", "property": "surface energy and band edges", "of": {"face": "(2 1 1)", "terminations": ["half a plane of LaHfO, with O at 0.40 Å beneath it as cut", "half a plane of LaHfO, with O at 0.40 Å beneath it as cut"]}, "method": {"name": "r²SCAN on a slab", "program": "dft"}, "notes": ["The cut leaves half of one plane on each side, and a face that ends in a whole plane can have very different values.", "The cut breaks 14.1 La–O (2.33 to 2.64 Å) and 7.0 Hf–O (2.09 Å) bonds per nm², for the two new faces together.", "The slab's two sides end in the same planes, but their atoms may lie differently, so its energy and stress are their means, and any pair of numbers has one for each.", "The slab is bare and stoichiometric. A learned potential (PET-OMat) chose its cut.", "The values leave out spin–orbit coupling.", "The remaining notes are on the crystal's structure and ground state.", "The gap in r²SCAN is typically 20 to 30% too narrow, by our tests."], "caution": "Some of these results are doubtful; see the notes after them.", "values": {"mean_surface_energy_J_per_m2": null, "ionisation_energy_eV": null, "electron_affinity_eV": null}, "structure": {"origin_choice": 2, "cell": {"a": 10.773}, "sites": [["La", "16c", 0, 0, 0], ["Hf", "16d", 0.5, 0.5, 0.5], ["O", "8a", 0.125, 0.125, 0.125], ["O", "48f", 0.42, 0.125, 0.125]], "relaxed_in": "r²SCAN", "starting_structure": "a calculated one from the Materials Project", "slab": {"atoms": 176, "thickness_A": 17.6, "surface_cell": {"a": 7.62, "b": 18.66, "gamma": 90.0}}}, "ground_state": {"method": "r²SCAN", "program": "dft", "energy_above_hull_meV_per_atom": 0, "magnetic_order": "none"}, "notes_on_the_results": {"notes": ["As cut, the slab has an electric field inside, from a polar cut or from charge that passes between its sides, and it wasn't relaxed. Another termination of this face needn't have one. Such a field tilts a slab's levels, and makes its energy depend on its thickness. So its figures are unreliable, and none is given as a value.", "The remaining notes are on the crystal's structure and ground state.", "Learned potentials relaxed some other structures of this formula and put them higher, and DFT didn't calculate them, so one may still be lower."], "on_the_method": {"known_error": "None applies, since it gives no value."}}, "run_times": {"this_property": ["The learned potential PET-OMat, first guess at the structure, which DFT may not use (22 atoms): 12 s on 4 vCPUs (Intel Xeon).", "The learned potential PET-OMat, screening and relaxations of candidate slabs, 6 runs: from 70 s (at most 128 atoms, 1 face) to 8.8 min (at most 200 atoms, 1 face) on 16 vCPUs, summing to 27 min.", "r²SCAN single point, 19 runs: from 14 s (22 atoms, 66 k-points) to 18 min (176 atoms, 24 k-points, cell with vacuum) on 16 vCPUs, summing to 65 min.", "r²SCAN single point, 4 runs (22 atoms): from 12 s (40 k-points) to 42 s (90 k-points) on 4 vCPUs (AMD EPYC), summing to 85 s.", "r²SCAN single point, 4 runs (176 atoms, cell with vacuum): from 12 min to 15 min (both of those: 30 k-points) on 32 vCPUs, summing to 53 min.", "r²SCAN relaxation in a fixed cell, 2 runs (6 k-points, cell with vacuum): 64 s (66 atoms, 6 steps) and 1.9 min (110 atoms, 7 steps) on 16 vCPUs (AMD EPYC).", "r²SCAN single point with band energies (110 atoms, 6 k-points, bands at 14 k-points, cell with vacuum): 3.2 min on 16 vCPUs (AMD EPYC).", "r²SCAN single point with band energies, 2 runs (22 atoms, bands at 1 k-point): 8 s (3×3×3 k-mesh) and 9 s (16 k-points) on 4 vCPUs (AMD EPYC).", "HSE06 single point with band energies (22 atoms, 16 k-points, bands at 1 k-point): 19 s on 16 vCPUs (Intel Xeon).", "HSE06 single point (66 atoms, 4 k-points, cell with vacuum): 2.4 h on 16 vCPUs (AMD EPYC).", "Together these used 94 vCPU-hours.", "These runs were for 8 cuts of its faces together."]}}